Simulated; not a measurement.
{"formula": "SnSe2", "space_group": "P6_3mc", "property": "shifts of the vibrations at Γ with pressure", "method": {"name": "harmonic modes at Γ, from force constants by displacements in r²SCAN+rVV10, in cells with 2% less and more volume, with the shape and atoms relaxed", "program": "The DFT code, with our own scripts for the modes and their slopes", "known_error": "In our tests on 14 insulators without moments, half of 62 measured slopes, all under 10 cm⁻¹ per GPa, were met within 0.4, and nine in ten within 1.1."}, "notes": ["A Grüneisen parameter is −d ln ν/d ln V, and a slope is that times the frequency over the bulk modulus, both at zero pressure and 0 K.", "Under 50 cm⁻¹ neither a Grüneisen parameter nor a slope counts as a value, since a small error in the forces can change them much.", "In our tests, two codes' Grüneisen parameters differed by up to 0.15 for lines above 170 cm⁻¹, and mostly by up to 0.4 for those from 90 to 150, and none under 90 was compared. For a line near 90 cm⁻¹ that pressure softens fast, they were −5.9 and −4.4.", "Polar modes are taken at their transverse frequencies.", "The values leave out spin–orbit coupling."], "caution": "The crystal's structure or ground state is in some doubt; see the notes after the results.", "structure": {"cell": {"a": 3.825, "c": 12.457}, "sites": [["Sn", "2b", "1/3", "2/3", 0], ["Se", "2a", 0, 0, 0.1267], ["Se", "2b", "1/3", "2/3", 0.3735]], "relaxed_in": "r²SCAN+rVV10", "starting_structure": "a calculated one from the Alexandria database"}, "values": {"highest_mode_slope_cm-1_per_GPa": 1.8, "highest_mode_gruneisen_parameter": 0.17, "least_gruneisen_parameter_of_modes_from_50_cm-1": 0.13, "modes": [{"frequency_cm-1": 23, "symmetry": "E2", "allowed_in": "Raman", "gruneisen_parameter": null, "slope_cm-1_per_GPa": null, "kinetic_energy_and_motion": "Se 54%, Sn 46%"}, {"frequency_cm-1": 37, "symmetry": "B1", "allowed_in": "neither Raman nor infrared", "gruneisen_parameter": null, "slope_cm-1_per_GPa": null, "kinetic_energy_and_motion": "Se 57%, Sn 43%"}, {"frequency_cm-1": 112, "symmetry": "E2", "allowed_in": "Raman", "gruneisen_parameter": 0.3, "slope_cm-1_per_GPa": 1.4, "kinetic_energy_and_motion": "Se 100%"}, {"frequency_cm-1": 118, "symmetry": "E1", "allowed_in": "Raman and infrared", "gruneisen_parameter": 0.8, "slope_cm-1_per_GPa": 4.0, "kinetic_energy_and_motion": "Se 100%"}, {"frequency_cm-1": 148, "symmetry": "E1", "allowed_in": "Raman and infrared", "gruneisen_parameter": 0.5, "slope_cm-1_per_GPa": 2.8, "kinetic_energy_and_motion": "Sn 57%, Se 43%; stretches Sn–Se"}, {"frequency_cm-1": 152, "symmetry": "E2", "allowed_in": "Raman", "gruneisen_parameter": 0.7, "slope_cm-1_per_GPa": 4.5, "kinetic_energy_and_motion": "Sn 53%, Se 47%; stretches Sn–Se"}, {"frequency_cm-1": 187, "symmetry": "B1", "allowed_in": "neither Raman nor infrared", "gruneisen_parameter": 0.27, "slope_cm-1_per_GPa": 2.0, "kinetic_energy_and_motion": "Se 100%"}, {"frequency_cm-1": 188, "symmetry": "A1", "allowed_in": "Raman and infrared", "gruneisen_parameter": 0.37, "slope_cm-1_per_GPa": 2.8, "kinetic_energy_and_motion": "Se 100%"}, {"frequency_cm-1": 251, "symmetry": "A1", "allowed_in": "Raman and infrared", "gruneisen_parameter": 0.13, "slope_cm-1_per_GPa": 1.3, "kinetic_energy_and_motion": "Sn 57%, Se 43%; stretches Sn–Se"}, {"frequency_cm-1": 258, "symmetry": "B1", "allowed_in": "neither Raman nor infrared", "gruneisen_parameter": 0.17, "slope_cm-1_per_GPa": 1.8, "kinetic_energy_and_motion": "Sn 57%, Se 43%; stretches Sn–Se"}], "bulk_modulus_GPa": 25, "percent_change_of_axes_for_1_percent_of_volume": {"a": 0.1, "c": 0.79}}, "ground_state": {"method": "r²SCAN+rVV10", "program": "dft", "energy_above_hull_meV_per_atom": 0, "magnetic_order": "none"}, "notes_on_the_results": {"notes": ["A separate calculation of its harmonic spectrum, by frozen waves, found no imaginary mode at its own wavevectors.", "The remaining notes are on the crystal's structure and ground state.", "At its size, the gap in r²SCAN+rVV10 is typically 20 to 40% too narrow, by our tests, and can be under half the real one."]}, "run_times": {"this_property": ["r²SCAN+rVV10 relaxation in a fixed cell, 5 runs (6 atoms, 300 k-points): from 12 s (1 step) to 24 s (4 steps) on 4 vCPUs (AMD EPYC), summing to 89 s.", "r²SCAN+rVV10 finite-difference Γ-point phonons with their ground state, 4 runs (6 atoms): from 15 s (192 k-points) to 47 s (676 k-points) on 16 vCPUs (AMD EPYC), summing to 2.1 min.", "Together these used 40 vCPU-minutes."]}}